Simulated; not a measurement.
{"formula": "GaCrSe3", "space_group": "Pnma", "property": "band gap", "method": {"name": "HSE06, without phonons or spin–orbit coupling", "program": "dft", "known_error": "In our tests on 44 magnetic insulators of 3d metals, HSE06 missed the measured gap, mostly an edge of absorption, by 0.7 eV on average, and was usually too wide."}, "notes": ["HSE06's band edges were sought on its k-mesh, at points where the ground state's bands lie at or near their edges, and where its own levels pointed to a narrower gap. So a place that symmetry doesn't fix is usually taken from those bands, and is only rough.", "HSE06 can open a false gap in a magnetic chalcogenide, pnictide or intermetallic compound of V, Cr, Fe, Co or Ni that is really a metal, or make a real gap far too wide: in one of our tests three times the measured one.", "Coordinates of k are in the reciprocal axes of the conventional cell.", "The remaining notes are on the crystal's structure and ground state.", "r²SCAN can choose the wrong magnetic order, or give one to a crystal that really has none."], "values": {"band_gap_eV": 1.92, "gap_type": "indirect", "valence_top_at": "Γ", "conduction_bottom_at": "near k = (0, 0.45, 0)", "least_direct_gap_eV": 1.97, "least_direct_gap_at": "Γ"}, "structure": {"cell": {"a": 10.268, "b": 3.762, "c": 12.494}, "sites": [["Ga", "4c", 0.2344, 0.25, 0.2066], ["Cr", "4c", 0.4032, 0.25, 0.89], ["Se", "4c", 0.2655, 0.25, 0.3955], ["Se", "4c", 0.4091, 0.25, 0.6817], ["Se", "4c", 0.4271, 0.25, 0.0952]], "relaxed_in": "r²SCAN", "starting_structure": "a measured one from the Crystallography Open Database"}, "ground_state": {"method": "r²SCAN", "program": "dft", "energy_above_hull_meV_per_atom": 0, "band_gap_eV": 1.42, "magnetic_order": "antiferromagnetic"}, "run_times": {"this_property": ["HSE06 single point with band energies (20 atoms, 24 k-points, bands at 2 k-points, spin-polarised): 67 s on 32 vCPUs (AMD EPYC).", "PBEsol+U single point (20 atoms, 6 k-points, spin-polarised): 13 s on 4 vCPUs (AMD EPYC).", "HSE06 single point (20 atoms, 24 k-points, spin-polarised): 6.0 min on 32 vCPUs (AMD EPYC).", "Together these used 3.8 vCPU-hours."]}}